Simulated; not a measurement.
{"formula": "KCN", "space_group": "Pmmn", "property": "the elastic constants, and the bulk, shear and Young's moduli", "method": {"name": "small strains, starting from the crystal as relaxed in PBEsol", "program": "our DFT code", "run_in": "PBEsol", "as_run": ["Our DFT code strained the relaxed crystal, in PBEsol."], "by_quantity": ["bulk modulus: PBEsol, Hill's mean", "elastic constant C₁₁, elastic constant C₁₂, elastic constant C₁₃, elastic constant C₃₃, elastic constant C₄₄, elastic constant C₆₆: PBEsol; in the model cell's axes, which needn't be the real crystal's"], "in_general": "The cell is strained slightly along each independent direction, its atoms are relaxed, and the elastic constants are read from the stresses, in the ground state's own method and magnetic order. The moduli are Hill's means for a dense polycrystal at 0 K. They say how a perfect crystal gives at first, and nothing of when it yields or breaks. Our DFT code, VASP or ABINIT gives the forces and stresses, and our own scripts fit the constants to them. Outside our DFT code they also relax the atoms, and they correct VASP's stress for its cutoff.", "caveats": ["At room temperature it is cubic, with its CN ions oriented at random. This is the ordered orthorhombic form that it takes when cold."]}, "notes": ["Our DFT code strained the relaxed crystal, in PBEsol."], "caution": "Some of these results are doubtful; see the notes after them.", "structure": {"origin_choice": 2, "cell": {"a": 4.155, "b": 6.074, "c": 5.272}, "sites": [["K", "2a", 0.25, 0.25, 0.2277], ["C", "2b", 0.25, 0.75, 0.3598], ["N", "2b", 0.25, 0.75, 0.1368]], "relaxed_in": "PBEsol", "starting_structure": "a calculated one from the Materials Cloud three-dimensional crystals database, as copied in the data set Massive Atomic Diversity"}, "values": {"bulk_modulus_in_GPa": 17, "shear_modulus_in_GPa": 6, "Young's_modulus_in_GPa": 16}, "notes_on_the_results": {"notes": ["Elastic constants in GPa (atoms relaxed under strains of about 1%, x along a and y in the plane of a and b): C₁₁ = 27.4, C₁₂ = 4.0, C₁₃ = 19.1, C₂₂ = 31.5, C₂₃ = 5.8, C₃₃ = 39.9, C₄₄ = 1.9, C₅₅ = 6.5, C₆₆ = 4.4.", "A polycrystal, by Hill's mean: bulk modulus 16.8 GPa, shear modulus 5.9 GPa, Young's modulus 15.8 GPa, Poisson's ratio 0.34. The crystal is so anisotropic that the mean is only a rough guide, since Reuss's and Voigt's bounds put the shear modulus between 4.5 and 7.2 GPa."]}, "run_times": {"this_calculation": ["Our DFT code, PBEsol relaxation in a fixed cell for the elastic constants, 7 runs (6 atoms, 144 k-points): from 4 s (1 step) to 22 s (7 steps) on 4 vCPUs, summing to 86 s."]}}